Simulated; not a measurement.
{"formula": "SiSe2", "space_group": "I-42d", "property": "point defect", "of": {"defect": "O on Se's site"}, "method": {"name": "r²SCAN+rVV10 supercell at one k-point, searched from several starting structures in PBEsol, corrected for its size, and set against HSE06's band edges", "program": "VASP 6.6.1, with our DFT code for the band edges and the permittivity, and pydefect 0.10.1 for the correction"}, "notes": ["Charges from +2 to −2 were calculated, in a supercell of 48 atoms whose images lie 11.6 Å apart. There, at one mean-value k-point, away from Γ, VASP relaxed 16 defect structures with PBEsol, and then, with r²SCAN+rVV10, the best at each charge that the defect held. A relaxation stops, often at its first step in the second functional, once it is predicted to gain under 4 meV more in the first or 8 meV in the second, and that gain is counted. One that runs out of steps may have up to 50 meV left. The size correction (after Kumagai and Oba) uses a static permittivity of 7.8 to 8.6 by axis.", "O₂ is taken as no richer than at 1000 K and 1 bar, and all else is at 0 K.", "The remaining notes are on the crystal's structure and ground state.", "The gap in r²SCAN+rVV10 is typically 20 to 30% too narrow, by our tests."], "caution": "Some of these results are doubtful; see the notes after them.", "values": {"host_band_gap_eV": 3.27, "stable_charges": [0, -2], "transition_levels": [{"charges": "0/-2", "above_valence_band_eV": 3.06, "below_conduction_band_eV": 0.21}], "formation_energy_with_fermi_level_at_valence_band_top_eV": {"+2": 1.57, "0": 0.84, "-1": 4.05, "-2": 6.96}, "formation_energy_with_fermi_level_in_mid_gap_eV": 0.84, "growth_for_these_energies": {"favours_the_defect": "most", "chemical_potentials_from_elements_at_0_K_eV": {"O": -3.83, "Se": 0.0}, "in_equilibrium_with": ["solid SiO₂ from the Materials Project"]}, "capture_of_a_carrier": {"charge_before": -2, "captures": "hole", "zero_phonon_line_eV": 2.92, "relaxation_energy_eV": 0.59, "mean_phonon_energy_meV": 25, "huang_rhys_factor": 23.9, "classical_barrier_to_nonradiative_capture_eV": 2.27, "emission_peak_if_radiative_eV": 2.32, "emission_width_at_300_K_eV": 0.43}}, "structure": {"cell": {"a": 5.784, "c": 9.17}, "sites": [["Si", "4a", 0, 0, 0], ["Se", "8d", 0.2334, 0.25, 0.125]], "relaxed_in": "r²SCAN+rVV10", "starting_structure": "a calculated one from the Alexandria database"}, "ground_state": {"method": "r²SCAN+rVV10", "program": "our DFT code", "energy_above_hull_meV_per_atom": 0, "magnetic_order": "none"}, "notes_on_the_results": {"notes": ["Aligned by the mean electrostatic potential, HSE06's valence-band top lies 0.31 eV below r²SCAN+rVV10's, and its conduction-band bottom 0.22 eV above r²SCAN+rVV10's, whose gap is 2.74 eV with the supercell's settings. Unless it is said below, a deep level stays put while those edges move, so its depth changes by that edge's shift.", "The level (0/−2) takes more than one electron at once (negative U), and there the charge −1 lies 0.15 eV higher. No positive state was found to be stable in the gap (though the crossing (+2/0) lies only 0.37 eV inside the valence band).", "At a charge of 0, it has 2 Si at 1.66 Å, where Se had 2 Si at 2.29 Å, and lies 0.9 Å off the site. At a charge of −2, it has 2 Si at 1.65 to 1.68 Å, where Se had 2 Si at 2.29 Å, and lies 0.7 Å off the site.", "At a charge of −2 the defect can capture a hole from the valence-band top, which frees 2.92 eV. The atoms then move, by 5.2 amu^½ Å in mass-weighted distance, and give 0.59 eV to phonons, so the emission peaks at 2.32 eV. Of that relaxation, 0.04 eV is the correction for the cell's size, mostly for the ions' polarisation beyond it. The motion and its forces are only those within the cell. By the forces that set off that motion, the phonons' mean energy is 25 meV, and so the Huang–Rhys factor is 24. That makes the band 0.29 eV wide at half its height in the cold, and 0.43 eV at 300 K. The two states' parabolas cross 2.3 eV up, which is the classical barrier to capture without light. Any error in HSE06's gap passes into these energies. This capture is at the level (−1/−2), 2.92 eV above the valence-band top and 0.36 eV below the conduction-band bottom. That isn't among the levels above, since the state at a charge of −1 misses being stable by 0.15 eV where it comes nearest. In that state, with one unpaired electron and 75% of the atoms' spin on one Si and two Se, it has 2 Si at 1.66 Å, where Se had 2 Si at 2.29 Å, and lies 0.8 Å off the site. Stiff modes rule the phonons' mean energy, so the Huang–Rhys factor is a lower bound. In our tests in GaN, this method's emission peaks were 0.15 to 0.9 eV too low.", "That near the conduction-band bottom, and at so high a charge, (0/−2) may not lie in the gap at all, given the error of the correction for the cell's size.", "At a charge of +2, where it isn't stable, the last carriers may be the band's own, which only so small a cell holds near the defect. The level (0/−2) lies inside r²SCAN's own conduction band, and would leave the gap if it moved with that edge to HSE06's. An electron that might trap itself beside it wasn't sought. Only the nearest neighbours are listed, so longer bonds may be left out. HSE06 often makes so wide a gap too narrow, by a few tenths of an eV or, in the widest, by over 2 eV, so levels may lie further from one edge or both than is given, and one just inside the true gap may be missed. The edges' error also passes into the formation energies of charged states, and of those with a shallow or localised carrier.", "Another form of this crystal is 4 meV per atom lower, so this one may be unstable to a distortion that this supercell can't hold."], "on_the_method": {"known_error": "This sort of defect wasn't checked systematically, but donors' levels deeper than 0.1 eV were 0.4 eV from measured ones on average, and anion vacancies' 0.6 eV; formation energies were 0.5 eV off for Schottky and Frenkel pairs, nearly all in halides, and a like calculation of neutral oxygen vacancies was 0.8 eV off."}}, "run_times": {"this_property": ["Our DFT code, r²SCAN single point, 2 runs (6 atoms): 6 s (75 k-points) and 8 s (245 k-points) on 4 vCPUs (AMD EPYC).", "Our DFT code, r²SCAN single point with band energies, 3 runs (6 atoms, 75 k-points): from 7 s (bands at 17 k-points) to 12 s (bands at 60 k-points) on 4 vCPUs (AMD EPYC), summing to 27 s.", "Our DFT code, HSE06 single point with band energies (6 atoms, 75 k-points, bands at 4 k-points): 46 s on 16 vCPUs (Intel Xeon).", "Our DFT code, r²SCAN single point with band energies (6 atoms, 5×5×5 k-mesh, bands at 4 k-points): 12 s on 4 vCPUs (Intel Xeon).", "Our DFT code, r²SCAN DFPT Γ-point phonons, permittivity and Born charges with their ground state (6 atoms, 5×5×5 k-mesh, further k-points of its own for the field's response): 9 s on 16 vCPUs (AMD EPYC).", "pydefect, finite-size charge corrections, 18 runs: 2 to 3 s each on 4 vCPUs (AMD EPYC), summing to 42 s.", "Its runs, timed or not, include those on the perfect crystal, and any on an element, but not those behind its hull of competing phases."]}}